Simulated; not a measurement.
{"formula": "FeO3", "space_group": "C2/m", "property": "magnetic ground state among collinear orders", "method": {"name": "r²SCAN+U+rVV10 (U = 2.5 eV on Fe)", "program": "dft", "known_error": "On oxides and halides with a U in our tests, it told rightly whether a magnet has a net moment or is an antiferromagnet in 158 of 184, missed measured ordered moments by 0.3 μB on average, and gave an order to 10 of 11 that really have none. Its competing phases and elements may have used any of our builds. Put on one zero, their energies agreed within 0.13 meV per atom in nine of ten, but about one magnetic run in fifty ended in another state."}, "notes": ["The moments are spins alone, and a site's is that within a sphere whose radius is about 0.4 of its atom's shortest bond.", "A label such as O1 counts that element's sites, in the structure's order.", "In our tests on oxides, the gap in r²SCAN with a U missed measured ones by 0.5 eV on average, and was about as often too wide as too narrow."], "caution": "Some of these results are doubtful; see the notes after them.", "values": {"magnetic_order": "antiferromagnetic", "kind_of_order_is_decided_in_this_method": true, "net_moment_μB_per_formula_unit": 0.0, "site_moments_μB": {"Fe": [3.13, -3.13], "O1": [0.53, -0.53], "O2": [0.13, -0.13]}, "list_of_orders": [{"order": "the ground state's order (spins opposed in all of the Fe–Fe pairs at 2.75 Å, all at 2.93 Å, none at 2.95 Å, all at 5.37 Å, half at 5.75 Å and none at 5.79 Å)", "energy_meV_per_magnetic_atom": -198}, {"order": "spins opposed in all of the Fe–Fe pairs at 2.75 Å, all at 2.93 Å, none at 2.95 Å, none at 5.37 Å, half at 5.75 Å and none at 5.79 Å", "energy_meV_per_magnetic_atom": -195}, {"order": "spins opposed in all of the Fe–Fe pairs at 2.75 Å, none at 2.93 Å, all at 2.95 Å, all at 5.37 Å, half at 5.75 Å and none at 5.79 Å", "energy_meV_per_magnetic_atom": -193}, {"order": "spins opposed in all of the Fe–Fe pairs at 2.75 Å, none at 2.93 Å, all at 2.95 Å, none at 5.37 Å, half at 5.75 Å and none at 5.79 Å", "energy_meV_per_magnetic_atom": -190}, {"order": "parallel spins on Fe with O1 opposed", "energy_meV_per_magnetic_atom": 0}]}, "structure": {"cell": {"a": 15.764, "b": 2.748, "c": 5.371, "beta": 107.44}, "sites": [["Fe", "4i", 0.1883, 0, 0.2762], ["O", "4i", 0.0161, 0, 0.117], ["O", "4i", 0.3202, 0, 0.4945], ["O", "4i", 0.3244, 0, 0.9471]], "relaxed_in": "r²SCAN+U+rVV10 (U = 2.5 eV on Fe)", "starting_structure": "a calculated one from the Alexandria database"}, "ground_state": {"method": "r²SCAN+U+rVV10", "program": "dft", "energy_above_hull_meV_per_atom": 282}, "notes_on_the_results": {"notes": ["By their coarse meshes of k-points, the list's energies can be several meV off.", "The crystal holds O₂ or O₃ units that are hardly reduced. They gain from oxygen's fitted energy without having reacted, so it looks more stable than it is.", "Spins are opposed in all of the Fe–Fe pairs at 2.75 Å and in half at 2.94 Å. The spins form alternating (1 1 −1) layers, 2.4 Å apart.", "This is the lowest state found from 86 collinear starts. The list's distances and energies, per Fe, are from rougher runs with fewer k-points, on one structure close to the final one. With the two compared states relaxed and with the full k-points, this state lies 177 meV per Fe below the state whose large Fe spins are parallel. Spins are opposed in all of the contacts between its O₂ radicals and their nearest Fe atoms, at 2.59 Å. In the list, each spin on O was started as it lies to its nearest metal spin in this state, unless it has other directions. With the full k-points, and relaxed, the listed order that promised the most lies within 0.1 meV per Fe of this state. The list leaves out further states.", "In its magnetic order, a distortion strains the crystal by up to 0.4% and shifts atoms by up to 0.01 Å, which is averaged out in the structure that is given.", "The electrons with a U may settle in several states, and this is the lowest that a search found in this cell."]}}